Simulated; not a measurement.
{"formula": "CsZn2InCl8", "space_group": "R-3", "property": "band gap", "method": {"name": "HSE06, without phonons or spin–orbit coupling, but for the values that name the coupling", "program": "dft", "known_error": "In our tests on 31 oxides and halides of Zn, Cd, Ga, In, Ge, Sn or Sb, HSE06's gap was nearly always narrower than the measured one, by 0.55 eV on average."}, "notes": ["HSE06's band edges were sought on its k-mesh, at points where the ground state's bands lie at or near their edges, and where its own levels pointed to a narrower gap. So a place that symmetry doesn't fix is usually taken from those bands, and is only rough.", "Coordinates of k are in the reciprocal axes of the conventional cell."], "caution": "The crystal's structure or ground state is in some doubt; see the notes after the results.", "values": {"band_gap_eV": 3.95, "gap_type": "indirect", "valence_top_at": "near k = (0.66, −0.34, 0.59)", "conduction_bottom_at": "Γ", "least_direct_gap_eV": 3.99, "least_direct_gap_at": "Γ", "band_gap_with_spin_orbit_eV": 3.91}, "structure": {"cell": {"a": 6.28, "c": 27.407}, "sites": [["Cs", "3a", 0, 0, 0], ["Zn", "6c", 0, 0, 0.2475], ["In", "3b", 0, 0, 0.5], ["Cl", "6c", 0, 0, 0.3273], ["Cl", "18f", -0.0026, 0.3449, 0.2199]], "relaxed_in": "r²SCAN+rVV10", "starting_structure": "a calculated one from the Alexandria database"}, "ground_state": {"method": "r²SCAN+rVV10", "program": "dft", "energy_above_hull_meV_per_atom": 28, "band_gap_eV": 3.11, "magnetic_order": "none"}, "notes_on_the_results": {"notes": ["The gap with spin–orbit coupling is HSE06's, less the 0.04 eV that the coupling takes from the gap in r²SCAN on this structure.", "The remaining notes are on the crystal's structure and ground state.", "The crystal's relaxation moved far from the starting structure."]}, "run_times": {"this_property": ["HSE06 single point with band energies (12 atoms, 25 k-points, bands at 6 k-points): 28 s on 16 vCPUs (Intel Xeon).", "r²SCAN single point, 2 runs (12 atoms): 8 s (32 k-points) and 17 s (196 k-points) on 4 vCPUs (Intel Xeon).", "r²SCAN single point with band energies, 3 runs (12 atoms, 32 k-points): from 11 s (bands at 15 k-points) to 19 s (bands at 51 k-points) on 4 vCPUs (Intel Xeon), summing to 42 s.", "r²SCAN+SOC single point with band energies (12 atoms, 32 k-points, with a search for the band edges over many further k-points): 5 s on 16 vCPUs (AMD EPYC).", "Together these used 13 vCPU-minutes.", "Of these, the runs added for a study of the band edges with spin–orbit coupling (methods run: r²SCAN, r²SCAN+SOC) used 5.8 vCPU-minutes.", "A calculation may also rest on runs that weren't added for it."]}}